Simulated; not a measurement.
{"formula": "La3RhSn5", "space_group": "P-62m", "property": "electric field gradients and quadrupole couplings", "method": {"name": "r²SCAN", "program": "dft", "known_error": "In our tests on 74 crystals, 83 quadrupole couplings of various elements lay typically 10% from the measured ones, and within 25% four times in five, though small ones can be far off."}, "notes": ["The gradients are for atoms at rest. Vzz is the tensor's principal value of largest size. A coupling is the size of eQVzz/h, for the isotope's tabulated quadrupole moment Q (Stone, IAEA, INDC(NDS)-0833, 2021). A site's number counts its element's sites in the structure's order.", "Spin–orbit coupling is left out, which can move the gradients at and beside Sn. In our tests it moved some heavy elements' by next to nothing, and Bi's in Bi₂Se₃ by over half."], "caution": "Some of these results are doubtful; see the notes after them.", "values": {"sites": {"La": {"Vzz_1e21_V_per_m2": 2.1, "asymmetry": 0.23, "Vzz_axis": "at right angles to c (towards a neighbouring Rh)", "isotope": "139La", "quadrupole_coupling_size_MHz": 10.5, "highest_NQR_line_MHz": 2.23}, "Rh": {"Vzz_1e21_V_per_m2": 1.03, "asymmetry": 0.0}, "Sn1": {"Vzz_1e21_V_per_m2": -24.4, "asymmetry": 0.0}, "Sn2": {"Vzz_1e21_V_per_m2": -14.0, "asymmetry": 0.75}}}, "structure": {"cell": {"a": 7.927, "c": 4.55}, "sites": [["La", "3f", 0.3825, 0, 0], ["Rh", "1a", 0, 0, 0], ["Sn", "2d", "1/3", "2/3", 0.5], ["Sn", "3g", 0.7719, 0, 0.5]], "relaxed_in": "r²SCAN", "starting_structure": "a calculated one from the Alexandria database"}, "ground_state": {"method": "r²SCAN", "program": "dft", "energy_above_hull_meV_per_atom": 70, "magnetic_order": "none"}, "notes_on_the_results": {"notes": ["At Rh, Sn1 and Sn2, a coarser mesh of k-points may change the gradient by up to a quarter, or by 0.04 × 10²¹ V/m² where it is small."]}, "run_times": {"this_property": ["r²SCAN single point with electric field gradients (9 atoms, 2,178 k-points): 28 s on 16 vCPUs (AMD EPYC).", "r²SCAN single point with electric field gradients (9 atoms, 896 k-points): 53 s on 4 vCPUs (AMD EPYC).", "Together these used 11 vCPU-minutes."]}}